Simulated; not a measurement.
{"series": "Permittivity and gap: a (hkl) superlattice of rutile TiO₂ and SiO₂, with 1 and 3 planes of cations in turn, stress-free", "what_changes": "the layers' plane", "about": "These values are gathered from the members' own records, and the series may have further members that aren't given here. A pair of members is compared in the methods that have both. The methods disagree on it if two put it in opposite orders, each by more than any stated margin, and it's otherwise too close to tell if one is within that margin. Signs are counted likewise. A percentage is null where the mean size is within the margin. Agreement between methods doesn't show that they're right.", "quantities": [{"quantity": "1000 over the static permittivity normal to the layers", "methods_and_checks": ["DFT in VASP at 0 K, in small ordered cells, from structures that the learned potential PET-MAD proposed. Each functional has its own relaxations. A ferroelectric cell's permittivity is that of one frozen domain. So a dopant or strain that makes it more polar can lower it here, and yet raise it at room temperature, by bringing the Curie point nearer. No such permittivity has a check against measurements. Of the checks against measurements that bear on such cells, r²SCAN+rVV10 passed 1 and missed 2, as the members' records say. None was of a superlattice. Undoped rutile TiO₂ is much too soft here. Its permittivity in r²SCAN+rVV10 is about 270 along a and 440 along c, against a measured 90 and 167 at room temperature, and 115 and 251 at 4 K (Samara and Peercy). So it probably turns polar too readily with strain or dopants. In PBEsol even the stress-free crystal distorts, by its vibration at (½, ½, ¼), which the real one doesn't."], "members": [{"member": "(001)", "r²SCAN+rVV10": 62.2, "PBEsol": 60.3, "LDA": 61.7}, {"member": "(100)", "r²SCAN+rVV10": 63.4, "PBEsol": 61.1, "LDA": 65.1}, {"member": "(101)", "note": "By formal charges, its ions' shifts give a polarisation in µC/cm² of 2.5 in r²SCAN+rVV10, 7.9 in PBEsol and 8.2 in the LDA. Its own record lists a doubt.", "r²SCAN+rVV10": 53.4, "PBEsol": 59.8, "LDA": 63.4}, {"member": "(110)", "note": "By formal charges, its ions' shifts give a polarisation in µC/cm² of 5.4 in r²SCAN+rVV10, 5.9 in PBEsol and 5.5 in the LDA. Its own record lists a doubt.", "r²SCAN+rVV10": 60.7, "PBEsol": 58.2, "LDA": 61.9}], "agreement": {"margin": 0.6, "all methods": {"on_each_member's_sign": {"agree": 4, "disagree": 0}, "on_each_pair's_order": {"agree": 3, "disagree": 2, "too_close_to_tell": 1}}, "PBEsol against r²SCAN+rVV10": {"on_each_member's_sign": {"agree": 4, "disagree": 0}, "on_each_pair's_order": {"agree": 4, "disagree": 1, "too_close_to_tell": 1}, "mean_difference": -0.075, "mean_absolute_difference_as_percent_of_the_mean_size": 5.5, "mean_absolute_difference_in_changes_between_members_as_percent_of_their_mean_size": 86.0}, "LDA against r²SCAN+rVV10": {"on_each_member's_sign": {"agree": 4, "disagree": 0}, "on_each_pair's_order": {"agree": 3, "disagree": 2, "too_close_to_tell": 1}, "mean_difference": 3.1, "mean_absolute_difference_as_percent_of_the_mean_size": 5.6, "mean_absolute_difference_in_changes_between_members_as_percent_of_their_mean_size": 101.6}}}, {"quantity": "1000 over the mean static permittivity", "methods_and_checks": ["DFT in VASP at 0 K, in small ordered cells, from structures that the learned potential PET-MAD proposed. Each functional has its own relaxations. A ferroelectric cell's permittivity is that of one frozen domain. So a dopant or strain that makes it more polar can lower it here, and yet raise it at room temperature, by bringing the Curie point nearer. No such permittivity has a check against measurements. Of the checks against measurements that bear on such cells, r²SCAN+rVV10 passed 1 and missed 2, as the members' records say. None was of a superlattice. Undoped rutile TiO₂ is much too soft here. Its permittivity in r²SCAN+rVV10 is about 270 along a and 440 along c, against a measured 90 and 167 at room temperature, and 115 and 251 at 4 K (Samara and Peercy). So it probably turns polar too readily with strain or dopants. In PBEsol even the stress-free crystal distorts, by its vibration at (½, ½, ¼), which the real one doesn't."], "members": [{"member": "(001)", "r²SCAN+rVV10": 46.1, "PBEsol": 41.7, "LDA": 44.6}, {"member": "(100)", "r²SCAN+rVV10": 30.5, "PBEsol": 15.4, "LDA": 23.6}, {"member": "(101)", "note": "By formal charges, its ions' shifts give a polarisation in µC/cm² of 2.5 in r²SCAN+rVV10, 7.9 in PBEsol and 8.2 in the LDA. Its own record lists a doubt.", "r²SCAN+rVV10": 6.4, "PBEsol": 28.2, "LDA": 31.5}, {"member": "(110)", "note": "By formal charges, its ions' shifts give a polarisation in µC/cm² of 5.4 in r²SCAN+rVV10, 5.9 in PBEsol and 5.5 in the LDA. Its own record lists a doubt.", "r²SCAN+rVV10": 53.9, "PBEsol": 53.6, "LDA": 54.0}], "agreement": {"margin": 0.6, "all methods": {"on_each_member's_sign": {"agree": 4, "disagree": 0}, "on_each_pair's_order": {"agree": 5, "disagree": 1}}, "PBEsol against r²SCAN+rVV10": {"on_each_member's_sign": {"agree": 4, "disagree": 0}, "on_each_pair's_order": {"agree": 5, "disagree": 1}, "mean_difference": 0.5, "mean_absolute_difference_as_percent_of_the_mean_size": 30.4, "mean_absolute_difference_in_changes_between_members_as_percent_of_their_mean_size": 72.6}, "LDA against r²SCAN+rVV10": {"on_each_member's_sign": {"agree": 4, "disagree": 0}, "on_each_pair's_order": {"agree": 5, "disagree": 1}, "mean_difference": 4.2, "mean_absolute_difference_as_percent_of_the_mean_size": 24.5, "mean_absolute_difference_in_changes_between_members_as_percent_of_their_mean_size": 61.7}}}, {"quantity": "the permittivity between fields of ±1 MV/cm normal to the layers", "methods_and_checks": ["DFT in VASP at 0 K, in small ordered cells, from structures that the learned potential PET-MAD proposed. Each functional has its own relaxations. Of the checks against measurements that bear on such cells, r²SCAN+rVV10 passed none and missed 1, as the members' records say. None was of a superlattice."], "members": [{"member": "(001)", "r²SCAN+rVV10": 16.1, "PBEsol": 16.6, "LDA": 16.2}, {"member": "(100)", "r²SCAN+rVV10": 15.8, "PBEsol": 16.4, "LDA": 15.3}, {"member": "(101)", "note": "Its own record lists a doubt.", "r²SCAN+rVV10": 19.0, "PBEsol": 16.7, "LDA": 15.8}, {"member": "(110)", "note": "Its own record lists a doubt.", "r²SCAN+rVV10": 16.4, "PBEsol": 17.2, "LDA": 16.2}], "agreement": {"margin": 0.5, "all methods": {"on_each_member's_sign": {"agree": 4, "disagree": 0}, "on_each_pair's_order": {"agree": 1, "disagree": 0, "too_close_to_tell": 5}}, "PBEsol against r²SCAN+rVV10": {"on_each_member's_sign": {"agree": 4, "disagree": 0}, "on_each_pair's_order": {"agree": 1, "disagree": 0, "too_close_to_tell": 5}, "mean_difference": -0.1, "mean_absolute_difference_as_percent_of_the_mean_size": 6.2, "mean_absolute_difference_in_changes_between_members_as_percent_of_their_mean_size": 94.9}, "LDA against r²SCAN+rVV10": {"on_each_member's_sign": {"agree": 4, "disagree": 0}, "on_each_pair's_order": {"agree": 1, "disagree": 0, "too_close_to_tell": 5}, "mean_difference": -0.95, "mean_absolute_difference_as_percent_of_the_mean_size": 5.9, "mean_absolute_difference_in_changes_between_members_as_percent_of_their_mean_size": 103.0}}}, {"quantity": "the gap, in eV", "methods_and_checks": ["DFT in VASP at 0 K, in small ordered cells, from structures that the learned potential PET-MAD proposed. Each functional has its own relaxations, but for the hybrids and any G₀W₀, which are on the r²SCAN+rVV10 structures. Of the checks against measurements that bear on such cells, HSE06 passed 1 and missed none, as the members' records say. None was of a superlattice."], "members": [{"member": "(001)", "r²SCAN+rVV10": 2.22, "PBEsol": 1.74, "LDA": 1.69, "HSE06": 3.64, "dielectric-dependent hybrid": 4.08}, {"member": "(100)", "r²SCAN+rVV10": 1.58, "PBEsol": 1.19, "LDA": 1.16, "HSE06": 2.82, "dielectric-dependent hybrid": 3.25}, {"member": "(101)", "note": "Its own record lists a doubt.", "r²SCAN+rVV10": 1.88, "PBEsol": 1.59, "LDA": 1.56, "HSE06": 3.22, "dielectric-dependent hybrid": 3.6}, {"member": "(110)", "note": "Its own record lists a doubt.", "r²SCAN+rVV10": 1.63, "PBEsol": 1.27, "LDA": 1.32, "HSE06": 2.86, "dielectric-dependent hybrid": 3.35}], "agreement": {"margin": 0.02, "all methods": {"on_each_member's_sign": {"agree": 4, "disagree": 0}, "on_each_pair's_order": {"agree": 6, "disagree": 0}}, "PBEsol against r²SCAN+rVV10": {"on_each_member's_sign": {"agree": 4, "disagree": 0}, "on_each_pair's_order": {"agree": 6, "disagree": 0}, "mean_difference": -0.38, "mean_absolute_difference_as_percent_of_the_mean_size": 20.8, "mean_absolute_difference_in_changes_between_members_as_percent_of_their_mean_size": 27.6}, "LDA against r²SCAN+rVV10": {"on_each_member's_sign": {"agree": 4, "disagree": 0}, "on_each_pair's_order": {"agree": 6, "disagree": 0}, "mean_difference": -0.395, "mean_absolute_difference_as_percent_of_the_mean_size": 21.6, "mean_absolute_difference_in_changes_between_members_as_percent_of_their_mean_size": 35.0}, "HSE06 against r²SCAN+rVV10": {"on_each_member's_sign": {"agree": 4, "disagree": 0}, "on_each_pair's_order": {"agree": 6, "disagree": 0}, "mean_difference": 1.31, "mean_absolute_difference_as_percent_of_the_mean_size": 71.5, "mean_absolute_difference_in_changes_between_members_as_percent_of_their_mean_size": 30.9}, "dielectric-dependent hybrid against r²SCAN+rVV10": {"on_each_member's_sign": {"agree": 4, "disagree": 0}, "on_each_pair's_order": {"agree": 6, "disagree": 0}, "mean_difference": 1.74, "mean_absolute_difference_as_percent_of_the_mean_size": 95.3, "mean_absolute_difference_in_changes_between_members_as_percent_of_their_mean_size": 26.3}}}]}